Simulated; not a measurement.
{"formula": "Zn4Te3Se", "space_group": "P-43m", "property": "refractive index and optical absorption", "method": {"name": "r²SCAN+rVV10 by independent particles, moved to HSE06's gap, without excitons, local fields, phonons or spin–orbit coupling", "program": "dft", "known_error": "In our tests on 54 crystals with direct gaps over 1.2 eV, it missed the refractive index measured below the gap by 3% on average, while Abbe numbers were about a quarter too high, and absorption near the edge was often only half the measured."}, "notes": ["The onsets share the error of HSE06's gap. In our tests on 150 semiconductors to which it gave 1 to 4 eV, HSE06 missed the measured gap by 0.3 eV on average, and was up to about 1 eV too narrow in ionic ones.", "The remaining notes are on the crystal's structure and ground state.", "The gap in r²SCAN+rVV10 is typically 20 to 30% too narrow, by our tests.", "With spin–orbit coupling a gap in r²SCAN+rVV10 is usually too narrow, so it needn't be nearer the real one than the gap without."], "caution": "Some of these results are doubtful; see the notes after them.", "values": {"refractive_index_at_long_wavelengths": 2.68, "electronic_permittivity": 7.16, "refractive_index_at_589_nm": 3.0, "abbe_number": null, "onset_of_direct_absorption_at_1_per_μm_eV": 2.12, "onset_above_band_gap_eV": 0.04, "onset_of_direct_absorption_at_10_per_μm_eV": 3.37, "direct_absorption_at_589_nm_per_μm": 0.65, "efficiency_of_an_ideal_solar_cell_0.5_μm_thick_by_direct_absorption_percent": 19.2}, "structure": {"cell": {"a": 5.974}, "sites": [["Zn", "4e", 0.2406, 0.2406, 0.2406], ["Te", "3c", 0, 0.5, 0.5], ["Se", "1a", 0, 0, 0]], "relaxed_in": "r²SCAN+rVV10", "starting_structure": "an ordered model of a disordered alloy, made by putting other elements into a structure from the Materials Project or the Crystallography Open Database and relaxing it with the learned potential PET-OMat"}, "ground_state": {"method": "r²SCAN+rVV10", "program": "dft", "energy_above_hull_meV_per_atom": 18, "magnetic_order": "none"}, "notes_on_the_results": {"notes": ["Every transition is moved up by 0.51 eV, which makes the least direct gap 2.09 eV, as in HSE06. That is also its band gap.", "The transition across r²SCAN+rVV10's least direct gap, at Γ, is allowed: its Kane energy 2|p|²/m is 10.60 eV, as a mean over polarisations. That is summed over the 3 transitions within about 0.03 eV of the lowest.", "Up to 9 eV, the mean ε₂, smoothed, has a peak of 19 at 5.5 eV.", "Light of 589 nm lies above the direct gap, so the index there is the real part of a complex one, which we haven't tested and which can change fast with the wavelength. The index rises by 0.1682 from 656 to 486 nm, for an Abbe number of 11.9, which doesn't count, since the crystal absorbs at or near those wavelengths.", "Sunlight (AM1.5G) offers 12.7 mA/cm² above the band gap of 2.09 eV, of which a film 500 nm thick on a mirror, with no reflection at its front, absorbs 11.7. With only the radiative loss of a perfect absorber with that gap, a film's efficiency would be 19.2%.", "Spin–orbit coupling, which is left out, narrows the least direct gap by 0.28 eV, and may move the onsets by as much. The absorption at 589 nm could then be much stronger."]}, "run_times": {"this_property": ["HSE06 single point with band energies (8 atoms, 54 k-points, bands at 1 k-point): 21 s on 16 vCPUs (AMD EPYC).", "r²SCAN+rVV10 single point with independent-particle optics, 2 runs (8 atoms, 5×5×5 k-mesh): 14 s (1 k-point for the optics, 15 empty bands) and 86 s (39 empty bands) on 4 vCPUs (AMD EPYC).", "Together these used 12 vCPU-minutes."]}}